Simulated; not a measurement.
{"formula": "C26H31N3O6", "space_group": "P1", "property": "electric field gradients and quadrupole couplings", "method": {"name": "r²SCAN+rVV10", "program": "dft", "known_error": "In our tests on 74 crystals, 83 quadrupole couplings of various elements lay typically 10% from the measured ones, and within 25% four times in five, though small ones can be far off."}, "notes": ["The gradients are for atoms at rest. Vzz is the tensor's principal value of largest size. A coupling is the size of eQVzz/h, for the isotope's tabulated quadrupole moment Q (Stone, IAEA, INDC(NDS)-0833, 2021). A site's number counts its element's sites in the structure's order.", "Our tests had no ²H, and no ¹⁴N in a molecule. Where water or a CH₃, NH₃ or NH₄ group turns, a measured coupling is an average, and can be far smaller.", "The remaining notes are on the crystal's structure and ground state.", "In a crystal of molecules, the gap in r²SCAN+rVV10 was typically 35 to 45% narrower than by G₀W₀ in our tests."], "caution": "Some of these results are doubtful; see the notes after them.", "values": {"sites": {"C1": {"Vzz_1e21_V_per_m2": 3.4, "asymmetry": 0.81}, "C2": {"Vzz_1e21_V_per_m2": 3.12, "asymmetry": 0.14}, "C3": {"Vzz_1e21_V_per_m2": -2.18, "asymmetry": 0.62}, "C4": {"Vzz_1e21_V_per_m2": 2.92, "asymmetry": 0.13}, "C5": {"Vzz_1e21_V_per_m2": 2.27, "asymmetry": 0.94}, "C6": {"Vzz_1e21_V_per_m2": 3.0, "asymmetry": 0.17}, "C7": {"Vzz_1e21_V_per_m2": 3.22, "asymmetry": 0.1}, "C8": {"Vzz_1e21_V_per_m2": 3.14, "asymmetry": 0.06}, "C9": {"Vzz_1e21_V_per_m2": 0.68, "asymmetry": 0.24}, "C10": {"Vzz_1e21_V_per_m2": 0.68, "asymmetry": 0.43}, "C11": {"Vzz_1e21_V_per_m2": 5.14, "asymmetry": 0.02}, "C12": {"Vzz_1e21_V_per_m2": 2.84, "asymmetry": 0.06}, "C13": {"Vzz_1e21_V_per_m2": 3.45, "asymmetry": 0.13}, "C14": {"Vzz_1e21_V_per_m2": 3.6, "asymmetry": 0.04}, "C15": {"Vzz_1e21_V_per_m2": 0.66, "asymmetry": 0.42}, "C16": {"Vzz_1e21_V_per_m2": 0.84, "asymmetry": 0.67}, "C17": {"Vzz_1e21_V_per_m2": 1.9, "asymmetry": 0.3}, "C18": {"Vzz_1e21_V_per_m2": 4.34, "asymmetry": 0.21}, "C19": {"Vzz_1e21_V_per_m2": 2.46, "asymmetry": 0.41}, "C20": {"Vzz_1e21_V_per_m2": -3.27, "asymmetry": 0.32}, "C21": {"Vzz_1e21_V_per_m2": 5.38, "asymmetry": 0.03}, "C22": {"Vzz_1e21_V_per_m2": 0.75, "asymmetry": 0.29}, "C23": {"Vzz_1e21_V_per_m2": 2.22, "asymmetry": 0.89}, "C24": {"Vzz_1e21_V_per_m2": -2.95, "asymmetry": 0.83}, "C25": {"Vzz_1e21_V_per_m2": 0.68, "asymmetry": 0.03}, "C26": {"Vzz_1e21_V_per_m2": 1.18, "asymmetry": 0.34}, "H1": {"Vzz_1e21_V_per_m2": 2.69, "asymmetry": 0.02, "isotope": "2H", "quadrupole_coupling_size_MHz": 0.186, "highest_NQR_line_MHz": 0.14}, "H2": {"Vzz_1e21_V_per_m2": 2.81, "asymmetry": 0.04, "isotope": "2H", "quadrupole_coupling_size_MHz": 0.194, "highest_NQR_line_MHz": 0.148}, "H3": {"Vzz_1e21_V_per_m2": 2.8, "asymmetry": 0.03, "isotope": "2H", "quadrupole_coupling_size_MHz": 0.194, "highest_NQR_line_MHz": 0.147}, "H4": {"Vzz_1e21_V_per_m2": 2.88, "asymmetry": 0.05, "isotope": "2H", "quadrupole_coupling_size_MHz": 0.199, "highest_NQR_line_MHz": 0.152}, "H5": {"Vzz_1e21_V_per_m2": 2.93, "asymmetry": 0.07, "isotope": "2H", "quadrupole_coupling_size_MHz": 0.202, "highest_NQR_line_MHz": 0.156}, "H6": {"Vzz_1e21_V_per_m2": 3.54, "asymmetry": 0.19, "isotope": "2H", "quadrupole_coupling_size_MHz": 0.244, "highest_NQR_line_MHz": 0.195}, "H7": {"Vzz_1e21_V_per_m2": 2.83, "asymmetry": 0.03, "isotope": "2H", "quadrupole_coupling_size_MHz": 0.195, "highest_NQR_line_MHz": 0.148}, "H8": {"Vzz_1e21_V_per_m2": 2.79, "asymmetry": 0.02, "isotope": "2H", "quadrupole_coupling_size_MHz": 0.193, "highest_NQR_line_MHz": 0.146}, "H9": {"Vzz_1e21_V_per_m2": 2.88, "asymmetry": 0.04, "isotope": "2H", "quadrupole_coupling_size_MHz": 0.199, "highest_NQR_line_MHz": 0.151}, "H10": {"Vzz_1e21_V_per_m2": 2.85, "asymmetry": 0.05, "isotope": "2H", "quadrupole_coupling_size_MHz": 0.197, "highest_NQR_line_MHz": 0.15}, "H11": {"Vzz_1e21_V_per_m2": 2.79, "asymmetry": 0.02, "isotope": "2H", "quadrupole_coupling_size_MHz": 0.193, "highest_NQR_line_MHz": 0.146}, "H12": {"Vzz_1e21_V_per_m2": 2.83, "asymmetry": 0.06, "isotope": "2H", "quadrupole_coupling_size_MHz": 0.196, "highest_NQR_line_MHz": 0.15}, "H13": {"Vzz_1e21_V_per_m2": 2.86, "asymmetry": 0.05, "isotope": "2H", "quadrupole_coupling_size_MHz": 0.198, "highest_NQR_line_MHz": 0.151}, "H14": {"Vzz_1e21_V_per_m2": 2.75, "asymmetry": 0.03, "isotope": "2H", "quadrupole_coupling_size_MHz": 0.19, "highest_NQR_line_MHz": 0.144}, "H15": {"Vzz_1e21_V_per_m2": 2.81, "asymmetry": 0.03, "isotope": "2H", "quadrupole_coupling_size_MHz": 0.194, "highest_NQR_line_MHz": 0.147}, "H16": {"Vzz_1e21_V_per_m2": 2.78, "asymmetry": 0.03, "isotope": "2H", "quadrupole_coupling_size_MHz": 0.192, "highest_NQR_line_MHz": 0.145}, "H17": {"Vzz_1e21_V_per_m2": 2.87, "asymmetry": 0.05, "isotope": "2H", "quadrupole_coupling_size_MHz": 0.199, "highest_NQR_line_MHz": 0.151}, "H18": {"Vzz_1e21_V_per_m2": 2.85, "asymmetry": 0.03, "isotope": "2H", "quadrupole_coupling_size_MHz": 0.197, "highest_NQR_line_MHz": 0.149}, "H19": {"Vzz_1e21_V_per_m2": 2.78, "asymmetry": 0.04, "isotope": "2H", "quadrupole_coupling_size_MHz": 0.192, "highest_NQR_line_MHz": 0.146}, "H20": {"Vzz_1e21_V_per_m2": 2.77, "asymmetry": 0.03, "isotope": "2H", "quadrupole_coupling_size_MHz": 0.191, "highest_NQR_line_MHz": 0.145}, "H21": {"Vzz_1e21_V_per_m2": 2.81, "asymmetry": 0.03, "isotope": "2H", "quadrupole_coupling_size_MHz": 0.194, "highest_NQR_line_MHz": 0.147}, "H22": {"Vzz_1e21_V_per_m2": 2.84, "asymmetry": 0.02, "isotope": "2H", "quadrupole_coupling_size_MHz": 0.196, "highest_NQR_line_MHz": 0.148}, "H23": {"Vzz_1e21_V_per_m2": 2.81, "asymmetry": 0.02, "isotope": "2H", "quadrupole_coupling_size_MHz": 0.194, "highest_NQR_line_MHz": 0.147}, "H24": {"Vzz_1e21_V_per_m2": 2.84, "asymmetry": 0.02, "isotope": "2H", "quadrupole_coupling_size_MHz": 0.196, "highest_NQR_line_MHz": 0.148}, "H25": {"Vzz_1e21_V_per_m2": 2.81, "asymmetry": 0.03, "isotope": "2H", "quadrupole_coupling_size_MHz": 0.194, "highest_NQR_line_MHz": 0.147}, "H26": {"Vzz_1e21_V_per_m2": 2.77, "asymmetry": 0.07, "isotope": "2H", "quadrupole_coupling_size_MHz": 0.192, "highest_NQR_line_MHz": 0.147}, "H27": {"Vzz_1e21_V_per_m2": 2.82, "asymmetry": 0.04, "isotope": "2H", "quadrupole_coupling_size_MHz": 0.195, "highest_NQR_line_MHz": 0.148}, "H28": {"Vzz_1e21_V_per_m2": 2.8, "asymmetry": 0.03, "isotope": "2H", "quadrupole_coupling_size_MHz": 0.194, "highest_NQR_line_MHz": 0.147}, "H29": {"Vzz_1e21_V_per_m2": 2.84, "asymmetry": 0.06, "isotope": "2H", "quadrupole_coupling_size_MHz": 0.196, "highest_NQR_line_MHz": 0.15}, "H30": {"Vzz_1e21_V_per_m2": 2.84, "asymmetry": 0.03, "isotope": "2H", "quadrupole_coupling_size_MHz": 0.196, "highest_NQR_line_MHz": 0.148}, "H31": {"Vzz_1e21_V_per_m2": 2.81, "asymmetry": 0.04, "isotope": "2H", "quadrupole_coupling_size_MHz": 0.194, "highest_NQR_line_MHz": 0.147}, "O1": {"Vzz_1e21_V_per_m2": -13.4, "asymmetry": 0.43, "isotope": "17O", "quadrupole_coupling_size_MHz": 8.31, "highest_NQR_line_MHz": 2.41}, "O2": {"Vzz_1e21_V_per_m2": -15.7, "asymmetry": 0.16, "isotope": "17O", "quadrupole_coupling_size_MHz": 9.71, "highest_NQR_line_MHz": 2.9}, "O3": {"Vzz_1e21_V_per_m2": 16.4, "asymmetry": 0.53, "isotope": "17O", "quadrupole_coupling_size_MHz": 10.2, "highest_NQR_line_MHz": 2.9}, "O4": {"Vzz_1e21_V_per_m2": -16.3, "asymmetry": 0.2, "isotope": "17O", "quadrupole_coupling_size_MHz": 10.1, "highest_NQR_line_MHz": 3.01}, "O5": {"Vzz_1e21_V_per_m2": -12.8, "asymmetry": 0.47, "isotope": "17O", "quadrupole_coupling_size_MHz": 7.93, "highest_NQR_line_MHz": 2.29}, "O6": {"Vzz_1e21_V_per_m2": 16.2, "asymmetry": 0.37, "isotope": "17O", "quadrupole_coupling_size_MHz": 10.0, "highest_NQR_line_MHz": 2.92}, "N1": {"Vzz_1e21_V_per_m2": -13.1, "asymmetry": 0.54, "Vzz_axis": "at 88° to the line to its nearest atom, an H", "isotope": "14N", "quadrupole_coupling_size_MHz": 6.48, "highest_NQR_line_MHz": 5.73}, "N2": {"Vzz_1e21_V_per_m2": -8.59, "asymmetry": 0.07, "Vzz_axis": "at 86° to its shortest bond (to C)", "isotope": "14N", "quadrupole_coupling_size_MHz": 4.25, "highest_NQR_line_MHz": 3.25}, "N3": {"Vzz_1e21_V_per_m2": -14.1, "asymmetry": 0.33, "Vzz_axis": "at 85° to its shortest bond (to N)", "isotope": "14N", "quadrupole_coupling_size_MHz": 6.95, "highest_NQR_line_MHz": 5.79}}}, "structure": {"cell": {"a": 8.76, "b": 9.146, "c": 9.341, "alpha": 109.93, "beta": 109.77, "gamma": 106.42}, "sites": [["C", "1a", 0, 0, 0], ["C", "1a", -0.0091, 0.1745, 0.5763], ["C", "1a", 0.0181, 0.1161, 0.6983], ["C", "1a", 0.1011, 0.1815, 0.4985], ["C", "1a", 0.1524, 0.5284, 0.959], ["C", "1a", 0.1601, 0.0717, 0.7453], ["C", "1a", 0.24, 0.1333, 0.5432], ["C", "1a", 0.2714, 0.081, 0.6692], ["C", "1a", 0.3411, 0.8982, 0.0251], ["C", "1a", 0.4082, 0.6753, 0.8468], ["C", "1a", 0.4204, 0.7704, 0.0218], ["C", "1a", 0.401, 0.5356, 0.4332], ["C", "1a", 0.4421, 0.7032, 0.4582], ["C", "1a", 0.5324, 0.5034, 0.5348], ["C", "1a", 0.6133, 0.8645, 0.1704], ["C", "1a", 0.6216, 0.4305, 0.1186], ["C", "1a", 0.6119, 0.8365, 0.5911], ["C", "1a", 0.6922, 0.0195, 0.639], ["C", "1a", 0.7018, 0.6359, 0.6696], ["C", "1a", 0.7368, 0.8054, 0.7021], ["C", "1a", 0.8134, 0.4693, 0.237], ["C", "1a", 0.8184, 0.3684, 0.3364], ["C", "1a", 0.8389, 0.2736, 1.0011], ["C", "1a", 0.8949, 0.0999, 0.7809], ["C", "1a", 0.9305, 0.6628, 0.3615], ["C", "1a", 0.9519, 0.8633, 0.0528], ["H", "1a", 0.0045, 0.771, 0.0113], ["H", "1a", 0.016, 0.9295, 0.1939], ["H", "1a", 0.0691, 0.6892, 0.4421], ["H", "1a", 0.0775, 0.2228, 0.4005], ["H", "1a", 0.1849, 0.0304, 0.8427], ["H", "1a", 0.2169, 0.3836, 0.0802], ["H", "1a", 0.2051, 0.8351, 0.9155], ["H", "1a", 0.2677, 0.605, 0.7429], ["H", "1a", 0.3234, 0.1347, 0.48], ["H", "1a", 0.2698, 0.4278, 0.3333], ["H", "1a", 0.3373, 0.9558, 0.1464], ["H", "1a", 0.3824, 0.0476, 0.7083], ["H", "1a", 0.3468, 0.7314, 0.376], ["H", "1a", 0.429, 1.0029, 0.0165], ["H", "1a", 0.4639, 0.5824, 0.8454], ["H", "1a", 0.4855, 0.77, 0.8206], ["H", "1a", 0.5026, 0.3707, 0.5082], ["H", "1a", 0.5313, 0.2916, 0.0422], ["H", "1a", 0.569, 0.4937, 0.1985], ["H", "1a", 0.616, 0.9332, 0.293], ["H", "1a", 0.622, 0.483, 0.0297], ["H", "1a", 0.6693, 0.7737, 0.1792], ["H", "1a", 0.6984, 0.9594, 0.15], ["H", "1a", 0.7465, 0.2285, 0.2492], ["H", "1a", 0.754, 0.4014, 0.4161], ["H", "1a", 0.8005, 0.6047, 0.7429], ["H", "1a", 0.8059, 0.7895, -0.0033], ["H", "1a", 0.8751, 0.7081, 0.4467], ["H", "1a", 0.884, 0.2136, 0.5426], ["H", "1a", 0.9349, 0.7368, 0.2916], ["H", "1a", 0.9588, 0.4052, 0.4235], ["O", "1a", 0.0399, 0.54, 0.8498], ["O", "1a", 0.1314, 0.1439, 0.1028], ["O", "1a", 0.3289, 0.6404, 0.0628], ["O", "1a", 0.6269, 0.0991, 0.579], ["O", "1a", 0.7003, 0.1456, 0.9484], ["O", "1a", 0.9086, 0.4306, 0.1343], ["N", "1a", 0.1168, 0.3971, 1.0001], ["N", "1a", 0.8914, 0.9618, 0.8335], ["N", "1a", 0.9448, 0.267, 0.9194]], "relaxed_in": "r²SCAN+rVV10", "starting_structure": "a measured one from the Crystallography Open Database"}, "ground_state": {"method": "r²SCAN+rVV10", "program": "dft", "energy_above_hull_meV_per_atom": 176, "magnetic_order": "none"}, "notes_on_the_results": {"notes": ["By Löwdin's projections, N1's p orbital along the axis of Vzz holds 1.71 electrons, and the two across it 1.15 each on average; N2's p orbital along the axis of Vzz holds 1.57 electrons, and the two across it 1.18 each on average; N3's p orbital along the axis of Vzz holds 1.68 electrons, and the two across it 1.10 each on average. These counts move charge from anions to cations, so they compare only between sites with like neighbours, and to about 0.03 electron. In our tests such counts followed large changes of a gradient, but not always those of about 10%.", "Where the asymmetry is near 1, Vzz's sign and axis say little.", "The remaining notes are on the crystal's structure and ground state.", "The crystal's relaxation moved far from the starting structure.", "Its volume ends 6% smaller than in the measured structure from which it began. The calculation leaves out thermal and zero-point expansion."]}, "run_times": {"this_property": ["r²SCAN+rVV10 single point with electric field gradients (66 atoms, 80 k-points): 45 s on 16 vCPUs (AMD EPYC).", "r²SCAN+rVV10 single point (66 atoms, 80 k-points): 76 s on 16 vCPUs (AMD EPYC).", "Together these used 32 vCPU-minutes."]}}